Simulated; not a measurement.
{"formula": "Hf4TaZn3", "space_group": "P4/mmm", "property": "electric field gradients and quadrupole couplings", "method": {"name": "r²SCAN", "program": "dft", "known_error": "In our tests on 74 crystals, none a known magnet or with a U, 83 quadrupole couplings lay typically 10% from the measured ones, but small ones can be far off, and in four salts with nearly degenerate d orbitals Fe's Mössbauer splittings were mostly 1.6 to 3 times too large."}, "notes": ["The gradients are for atoms at rest. Vzz is the tensor's principal value of largest size. A coupling is the size of eQVzz/h, for the isotope's tabulated quadrupole moment Q (Stone, IAEA, INDC(NDS)-0833, 2021). A site's number counts its element's sites in the structure's order.", "Spin–orbit coupling is left out, which can move the gradients at and beside Hf and Ta. In our tests it moved some heavy elements' by next to nothing, and Bi's in Bi₂Se₃ by over half.", "The gradients are those of the magnetic state, whose order, uneven filling of the orbitals or slight distortion can give a site a gradient or an asymmetry that the structure's symmetry forbids. Where it makes a site's atoms differ, the largest is given. An NQR line leaves out the hyperfine field of that order, which would split it."], "caution": "Some of these results are doubtful; see the notes after them.", "structure": {"cell": {"a": 3.278, "c": 13.692}, "sites": [["Hf", "2g", 0, 0, 0.134], ["Hf", "2g", 0, 0, 0.3789], ["Ta", "1c", 0.5, 0.5, 0], ["Zn", "1d", 0.5, 0.5, 0.5], ["Zn", "2h", 0.5, 0.5, 0.2583]], "relaxed_in": "r²SCAN", "starting_structure": "a calculated one from the Alexandria database"}, "values": {"sites": {"Hf1": {"Vzz_1e21_V_per_m2": 3.86, "asymmetry": 0.0, "isotope": "177Hf", "quadrupole_coupling_size_MHz": 315, "highest_NQR_line_MHz": 67.4}, "Hf2": {"Vzz_1e21_V_per_m2": 1.33, "asymmetry": 0.0, "isotope": "177Hf", "quadrupole_coupling_size_MHz": 109, "highest_NQR_line_MHz": 23.3}, "Ta": {"Vzz_1e21_V_per_m2": 19.1, "asymmetry": 0.0, "isotope": "181Ta", "quadrupole_coupling_size_MHz": 1462, "highest_NQR_line_MHz": 313}, "Zn1": {"Vzz_1e21_V_per_m2": -0.13, "asymmetry": 0.0, "Vzz_axis": "along c", "isotope": "67Zn", "quadrupole_coupling_size_MHz": 0.398, "highest_NQR_line_MHz": 0.119}, "Zn2": {"Vzz_1e21_V_per_m2": 0.14, "asymmetry": 0.0, "Vzz_axis": "along c", "isotope": "67Zn", "quadrupole_coupling_size_MHz": 0.415, "highest_NQR_line_MHz": 0.124}}}, "ground_state": {"method": "r²SCAN", "program": "dft", "energy_above_hull_meV_per_atom": 47, "magnetic_order": "antiferromagnetic"}, "notes_on_the_results": {"notes": ["At Zn1, a coarser mesh of k-points changes the gradient by 7%.", "At Hf1, Hf2 and Ta, a coarser mesh of k-points may change the gradient by up to a quarter, or by 0.04 × 10²¹ V/m² where it is small.", "The remaining notes are on the crystal's structure and ground state.", "Only some starts reach its moments, and DFT often gives such a metal moments that the real one lacks, so this one's may not be real."]}, "run_times": {"this_property": ["r²SCAN single point with electric field gradients, 2 runs (16 atoms, spin-polarised): 40 s (324 k-points) and 69 s (726 k-points) on 16 vCPUs (AMD EPYC)."]}}